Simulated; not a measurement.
{"material": "monolayer MoSSe (Se side down) on TiS₂", "family": "contacts to monolayer semiconductors", "design": {"channel": "Se-down-MoSSe", "contact": "TiS2", "face": null}, "system": "monolayer MoSSe (Se side down) on TiS₂", "channel": "MoSSe (Se side down)", "contact": "TiS₂", "contact_structure": "1T", "contact_face": "(0001)", "method": "One unstrained sheet on a slab of the contact, relaxed in r²SCAN+rVV10 by our DFT code, with 0.1 eV of Gaussian smearing, from a structure that the learned potential PET-MAD had chosen and relaxed. The free sheet's HSE06 band edges, with spin–orbit shifts from r²SCAN in VASP, are placed by the electrostatic potential at the sheet's innermost atoms. The values are the cells' weighted mean.", "check_against_measurements": {"summary": "Against published spectra of 18 monolayers on clean conductors (such as those of Bruix et al.), hole barriers were 0.20 eV off (root mean square, and 0.64 at worst), and the change from one channel to another 0.13 eV off, while three monolayer transistors' electron barriers (Xing et al. and Liu et al.) were 0.16 to 0.63 eV under the calculated ones. The change from one contact to another is much less sure: in those spectra it was 0.23 eV off, no better than predicting no change (0.20), and in devices, mostly of thicker flakes that were calculated as one sheet, it was 0.34 eV off against 0.42, a gain that rests on one laboratory's series, with only 5 of 14 large calculated changes measured at half their size or more. One more measured contact gave no result, as its relaxation didn't settle. A later comparison, with one spectrum each of MoSSe, WSSe, PtTe₂, phosphorene, arsenene and PbI₂ (such as that of Sakano et al.), was worse: their hole barriers were 0.38 eV off (0.73 for phosphorene), and a change of channel 0.41 eV, against 0.73 for predicting none. Beyond those, only the dichalcogenides of Mo and W, PtSe₂, InSe and GaSe were compared. The other properties, the metallic compounds and most of the other contacts weren't.", "properties": {"electron barrier": {"bar": "missed, with an error of 0.23 eV in a change of contact in spectra, against 0.20 for predicting no change, though it met the bar in devices and, over all the spectra, for a change of channel", "least_change_taken_as_resolved": "0.45 eV"}, "hole barrier": {"bar": "missed, with an error of 0.23 eV in a change of contact in spectra, against 0.20 for predicting no change, though it met the bar in devices and, over all the spectra, for a change of channel", "least_change_taken_as_resolved": "0.45 eV"}}, "failed": {"a barrier's change between two contacts, against spectra": "an error in a change of 0.23 eV, against a bar of 0.40 and 0.20 for predicting no change, though it beat that against devices"}}, "limits": "This is an ideal, clean and static contact to an undoped sheet, unlike a metal that is evaporated straight onto one. The free sheet's edges are moved rigidly, which leaves out the contact's screening of the gap and the mixing of their states. Barriers read from transistors can be far lower. Only pure Fe, Co and Ni have spin, and no charge density wave is looked for, though a contact's free top layer can relax into one. The sheet can shift one thin slab's work function by up to about 0.3 eV.", "notes": ["its edges are moved with the potential at its middle, so once carriers enter a band that lies on one side, the barriers can be off by about 0.3 eV"], "definitions": "The electron barrier is the sheet's conduction edge less the Fermi level, and the hole barrier the Fermi level less its valence edge. The spacing is between the two facing planes of atoms. The work of separation parts the two without letting either relax.", "free_sheet": {"structure": "Janus 2H", "lattice_A": [3.237, 3.237], "ionisation_energy_eV": 5.588, "electron_affinity_eV": 3.641}, "values": {"electron_barrier_eV": 1.767, "hole_barrier_eV": 0.18, "work_function_of_slab_underside_eV": 5.948, "vacuum_level_change_on_adding_sheet_eV": 0.188, "rigid_work_of_separation_J_per_m2": 0.293, "spacing_between_outer_planes_A": 3.369}, "cells": [{"contact_thickness": "2 layers", "contact_strains": [-0.0022, -0.0022], "area_A2": 190.52, "weight": 1, "values": {"electron_barrier_eV": 1.767, "hole_barrier_eV": 0.18, "work_function_of_slab_underside_eV": 5.948, "vacuum_level_change_on_adding_sheet_eV": 0.188, "rigid_work_of_separation_J_per_m2": 0.293, "spacing_between_outer_planes_A": 3.369}, "largest_force_eV_per_A": 0.039, "structure_from_learned_potential": {"cell_A": [[-4.855, 14.015, 0.0], [-9.71, -11.212, 0.0], [0.0, 0.0, 29.412]], "symbols": ["Mo", "S", "Se", "Mo", "S", "Se", "Mo", "S", "Se", "Mo", "S", "Se", "Mo", "S", "Se", "Mo", "S", "Se", "Mo", "S", "Se", "Mo", "S", "Se", "Mo", "S", "Se", "Mo", "S", "Se", "Mo", "S", "Se", "Mo", "S", "Se", "Mo", "S", "Se", "Mo", "S", "Se", "Mo", "S", "Se", "Mo", "S", "Se", "Mo", "S", "Se", "Mo", "S", "Se", "Mo", "S", "Se", "Mo", "S", "Se", "Mo", "S", "Se", "S", "S", "S", "S", "S", "S", "S", "S", "S", "S", "S", "S", "S", "S", "S", "S", "S", "S", "S", "Ti", "Ti", "Ti", "Ti", "Ti", "Ti", "Ti", "Ti", "Ti", "Ti", "Ti", "Ti", "Ti", "Ti", "Ti", "Ti", "Ti", "Ti", "Ti", "S", "S", "S", "S", "S", "S", "S", "S", "S", "S", "S", "S", "S", "S", "S", "S", "S", "S", "S", "S", "S", "S", "S", "S", "S", "S", "S", "S", "S", "S", "S", "S", "S", "S", "S", "S", "S", "S", "Ti", "Ti", "Ti", "Ti", "Ti", "Ti", "Ti", "Ti", "Ti", "Ti", "Ti", "Ti", "Ti", "Ti", "Ti", "Ti", "Ti", "Ti", "Ti", "S", "S", "S", "S", "S", "S", "S", "S", "S", "S", "S", "S", "S", "S", "S", "S", "S", "S", "S"], "positions_A": [[-12.078, 2.997, 20.879], [-12.081, 4.867, 22.409], [-12.084, 4.874, 19.199], [-13.7, 5.803, 20.881], [-13.697, 7.671, 22.41], [-13.693, 7.671, 19.192], [-15.312, 8.605, 20.88], [-15.316, 10.472, 22.41], [-15.317, 10.476, 19.194], [-16.933, 11.408, 20.882], [-16.934, 13.276, 22.411], [-16.934, 13.273, 19.194], [-10.46, 5.8, 20.881], [-10.459, 7.67, 22.408], [-10.45, 7.67, 19.2], [-12.078, 8.604, 20.879], [-12.08, 10.472, 22.409], [-12.08, 10.471, 19.195], [-13.698, 11.405, 20.88], [-13.698, 13.277, 22.407], [-13.694, 13.28, 19.204], [-15.318, 14.213, 20.88], [-15.317, 16.079, 22.409], [-15.314, 16.081, 19.192], [-8.838, 8.606, 20.881], [-8.843, 10.473, 22.411], [-8.843, 10.477, 19.194], [-10.461, 11.405, 20.881], [-10.46, 13.275, 22.409], [-10.457, 13.268, 19.195], [-12.074, 14.212, 20.881], [-12.078, 16.079, 22.41], [-12.073, 16.08, 19.193], [-13.697, 17.01, 20.88], [-13.698, 18.88, 22.409], [-13.699, 18.874, 19.197], [-7.227, 11.409, 20.882], [-7.224, 13.278, 22.409], [-7.215, 13.282, 19.198], [-8.842, 14.21, 20.878], [-8.845, 16.078, 22.409], [-8.848, 16.082, 19.195], [-10.462, 17.014, 20.88], [-10.462, 18.884, 22.409], [-10.459, 18.888, 19.197], [-12.08, 19.816, 20.879], [-12.079, 21.684, 22.41], [-12.078, 21.683, 19.192], [-3.986, 11.405, 20.882], [-3.986, 13.275, 22.41], [-3.982, 13.272, 19.197], [-5.602, 14.211, 20.882], [-5.607, 16.079, 22.412], [-5.604, 16.077, 19.194], [-7.224, 17.008, 20.882], [-7.223, 18.881, 22.408], [-7.219, 18.877, 19.203], [-8.841, 19.818, 20.881], [-8.843, 21.685, 22.411], [-8.835, 21.686, 19.194], [-10.461, 22.615, 20.88], [-10.463, 24.486, 22.409], [-10.464, 24.487, 19.203], [-9.453, -7.811, 15.77], [-6.396, -6.337, 15.759], [-9.197, -4.419, 15.765], [-12.008, -2.502, 15.764], [-6.13, -2.939, 15.763], [-8.944, -1.03, 15.747], [-11.754, 0.892, 15.767], [-3.07, -1.473, 15.762], [-5.877, 0.454, 15.765], [-8.689, 2.367, 15.77], [-11.49, 4.28, 15.761], [-0.004, 0.007, 15.765], [-2.805, 1.924, 15.766], [-5.617, 3.837, 15.761], [-8.429, 5.768, 15.763], [-2.557, 5.325, 15.75], [-5.367, 7.234, 15.765], [-8.174, 9.152, 15.769], [-5.103, 10.631, 15.751], [-8.342, -6.193, 14.339], [-5.274, -4.717, 14.345], [-8.083, -2.801, 14.335], [-10.896, -0.883, 14.335], [-5.018, -1.325, 14.34], [-7.828, 0.594, 14.34], [-10.638, 2.51, 14.341], [-1.952, 0.151, 14.341], [-4.762, 2.068, 14.34], [-7.572, 3.987, 14.346], [-10.384, 5.905, 14.34], [-8.596, -9.587, 14.347], [-1.695, 3.544, 14.342], [-4.508, 5.462, 14.335], [-7.317, 7.381, 14.34], [-11.15, -4.274, 14.336], [-4.25, 8.854, 14.338], [-7.062, 10.772, 14.34], [-13.705, 1.038, 14.337], [-10.305, -6.044, 12.93], [-7.237, -4.568, 12.93], [-10.051, -2.65, 12.926], [-12.86, -0.731, 12.927], [-6.982, -1.173, 12.93], [-9.794, 0.746, 12.93], [-12.605, 2.664, 12.932], [-3.917, 0.301, 12.931], [-6.729, 2.221, 12.932], [-9.536, 4.137, 12.933], [-7.496, -7.963, 12.933], [-0.849, 1.777, 12.933], [-3.66, 3.692, 12.931], [-6.475, 5.611, 12.931], [-9.285, 7.532, 12.933], [-3.408, 7.089, 12.927], [-6.218, 9.005, 12.93], [-4.174, -3.094, 12.932], [-5.963, 12.4, 12.932], [-9.454, -7.819, 9.831], [-6.388, -6.344, 9.831], [-9.199, -4.426, 9.831], [-12.01, -2.508, 9.831], [-6.133, -2.951, 9.831], [-8.943, -1.033, 9.831], [-11.754, 0.885, 9.831], [-3.066, -1.475, 9.831], [-5.877, 0.443, 9.831], [-8.688, 2.36, 9.831], [-11.499, 4.278, 9.831], [0.0, 0.0, 9.831], [-2.811, 1.918, 9.831], [-5.622, 3.836, 9.831], [-8.432, 5.754, 9.831], [-2.555, 5.311, 9.831], [-5.366, 7.229, 9.831], [-8.177, 9.147, 9.831], [-5.11, 10.622, 9.831], [-8.347, -6.196, 8.417], [-5.281, -4.721, 8.417], [-8.092, -2.803, 8.417], [-10.902, -0.885, 8.417], [-5.025, -1.328, 8.417], [-7.836, 0.59, 8.417], [-10.647, 2.508, 8.417], [-1.959, 0.148, 8.417], [-4.77, 2.065, 8.417], [-7.581, 3.983, 8.417], [-10.391, 5.901, 8.417], [-8.603, -9.589, 8.417], [-1.704, 3.541, 8.417], [-4.514, 5.458, 8.417], [-7.325, 7.376, 8.417], [-11.158, -4.278, 8.417], [-4.259, 8.852, 8.417], [-7.07, 10.77, 8.417], [-13.713, 1.033, 8.417], [-10.306, -6.049, 7.0], [-7.24, -4.573, 7.0], [-10.051, -2.656, 7.0], [-12.862, -0.738, 7.0], [-6.984, -1.18, 7.0], [-9.795, 0.738, 7.0], [-12.606, 2.656, 7.0], [-3.918, 0.295, 7.0], [-6.729, 2.213, 7.0], [-9.54, 4.131, 7.0], [-7.495, -7.966, 7.0], [-0.852, 1.77, 7.0], [-3.662, 3.688, 7.0], [-6.473, 5.606, 7.0], [-9.284, 7.524, 7.0], [-3.407, 7.081, 7.0], [-6.218, 8.999, 7.0], [-4.174, -3.098, 7.0], [-5.962, 12.392, 7.0]]}, "structure_after_dft": {"cell_A": [[-4.855, 14.015, 0.0], [-9.71, -11.212, 0.0], [0.0, 0.0, 29.412]], "symbols": ["Mo", "S", "Se", "Mo", "S", "Se", "Mo", "S", "Se", "Mo", "S", "Se", "Mo", "S", "Se", "Mo", "S", "Se", "Mo", "S", "Se", "Mo", "S", "Se", "Mo", "S", "Se", "Mo", "S", "Se", "Mo", "S", "Se", "Mo", "S", "Se", "Mo", "S", "Se", "Mo", "S", "Se", "Mo", "S", "Se", "Mo", "S", "Se", "Mo", "S", "Se", "Mo", "S", "Se", "Mo", "S", "Se", "Mo", "S", "Se", "Mo", "S", "Se", "S", "S", "S", "S", "S", "S", "S", "S", "S", "S", "S", "S", "S", "S", "S", "S", "S", "S", "S", "Ti", "Ti", "Ti", "Ti", "Ti", "Ti", "Ti", "Ti", "Ti", "Ti", "Ti", "Ti", "Ti", "Ti", "Ti", "Ti", "Ti", "Ti", "Ti", "S", "S", "S", "S", "S", "S", "S", "S", "S", "S", "S", "S", "S", "S", "S", "S", "S", "S", "S", "S", "S", "S", "S", "S", "S", "S", "S", "S", "S", "S", "S", "S", "S", "S", "S", "S", "S", "S", "Ti", "Ti", "Ti", "Ti", "Ti", "Ti", "Ti", "Ti", "Ti", "Ti", "Ti", "Ti", "Ti", "Ti", "Ti", "Ti", "Ti", "Ti", "Ti", "S", "S", "S", "S", "S", "S", "S", "S", "S", "S", "S", "S", "S", "S", "S", "S", "S", "S", "S"], "positions_A": [[-12.076, 3.002, 20.782], [-12.08, 4.87, 22.305], [-12.083, 4.875, 19.095], [-13.699, 5.806, 20.784], [-13.695, 7.673, 22.304], [-13.694, 7.673, 19.087], [-15.312, 8.606, 20.782], [-15.314, 10.474, 22.304], [-15.316, 10.477, 19.088], [-16.931, 11.41, 20.783], [-16.932, 13.277, 22.304], [-16.934, 13.276, 19.088], [-10.459, 5.802, 20.785], [-10.455, 7.672, 22.305], [-10.45, 7.671, 19.095], [-12.074, 8.603, 20.783], [-12.079, 10.472, 22.304], [-12.082, 10.471, 19.09], [-13.696, 11.41, 20.784], [-13.695, 13.279, 22.305], [-13.694, 13.282, 19.101], [-15.316, 14.213, 20.783], [-15.314, 16.081, 22.304], [-15.313, 16.082, 19.087], [-8.836, 8.608, 20.783], [-8.841, 10.476, 22.304], [-8.843, 10.479, 19.088], [-10.462, 11.406, 20.784], [-10.457, 13.275, 22.304], [-10.458, 13.27, 19.09], [-12.073, 14.212, 20.784], [-12.074, 16.08, 22.304], [-12.072, 16.08, 19.088], [-13.694, 17.01, 20.783], [-13.696, 18.88, 22.304], [-13.7, 18.875, 19.093], [-7.224, 11.413, 20.785], [-7.22, 13.28, 22.305], [-7.216, 13.283, 19.093], [-8.84, 14.211, 20.782], [-8.843, 16.079, 22.304], [-8.847, 16.082, 19.091], [-10.459, 17.02, 20.784], [-10.46, 18.888, 22.305], [-10.459, 18.891, 19.093], [-12.081, 19.817, 20.783], [-12.076, 21.686, 22.304], [-12.077, 21.685, 19.087], [-3.987, 11.406, 20.784], [-3.981, 13.276, 22.304], [-3.98, 13.273, 19.091], [-5.598, 14.211, 20.784], [-5.604, 16.079, 22.304], [-5.605, 16.077, 19.087], [-7.224, 17.01, 20.784], [-7.22, 18.881, 22.305], [-7.22, 18.877, 19.099], [-8.838, 19.818, 20.784], [-8.839, 21.686, 22.304], [-8.835, 21.686, 19.088], [-10.458, 22.618, 20.783], [-10.461, 24.488, 22.305], [-10.466, 24.487, 19.099], [-9.451, -7.819, 15.728], [-6.397, -6.344, 15.717], [-9.194, -4.43, 15.725], [-12.008, -2.51, 15.732], [-6.125, -2.947, 15.727], [-8.944, -1.039, 15.709], [-11.752, 0.887, 15.726], [-3.071, -1.48, 15.721], [-5.875, 0.448, 15.723], [-8.691, 2.361, 15.729], [-11.491, 4.269, 15.718], [-0.004, 0.003, 15.725], [-2.804, 1.915, 15.724], [-5.619, 3.826, 15.723], [-8.425, 5.762, 15.721], [-2.556, 5.317, 15.711], [-5.37, 7.227, 15.725], [-8.173, 9.141, 15.728], [-5.101, 10.623, 15.712], [-8.348, -6.197, 14.297], [-5.277, -4.721, 14.32], [-8.089, -2.807, 14.312], [-10.906, -0.885, 14.312], [-5.026, -1.329, 14.305], [-7.832, 0.591, 14.318], [-10.644, 2.505, 14.296], [-1.956, 0.146, 14.308], [-4.768, 2.066, 14.304], [-7.581, 3.981, 14.319], [-10.389, 5.9, 14.322], [-8.603, -9.587, 14.318], [-1.702, 3.537, 14.317], [-4.515, 5.459, 14.315], [-7.323, 7.377, 14.293], [-11.154, -4.275, 14.309], [-4.255, 8.847, 14.314], [-7.071, 10.769, 14.318], [-13.71, 1.034, 14.31], [-10.306, -6.051, 12.903], [-7.235, -4.572, 12.903], [-10.05, -2.658, 12.904], [-12.857, -0.74, 12.904], [-6.982, -1.18, 12.905], [-9.792, 0.736, 12.904], [-12.607, 2.656, 12.903], [-3.916, 0.294, 12.903], [-6.73, 2.213, 12.904], [-9.534, 4.132, 12.905], [-7.493, -7.971, 12.905], [-0.848, 1.771, 12.904], [-3.66, 3.687, 12.905], [-6.47, 5.601, 12.904], [-9.286, 7.524, 12.905], [-3.407, 7.083, 12.904], [-6.215, 9.0, 12.904], [-4.172, -3.102, 12.905], [-5.962, 12.392, 12.905], [-9.454, -7.819, 9.966], [-6.388, -6.344, 9.966], [-9.199, -4.426, 9.966], [-12.01, -2.508, 9.966], [-6.133, -2.951, 9.966], [-8.943, -1.033, 9.966], [-11.754, 0.885, 9.966], [-3.066, -1.475, 9.966], [-5.877, 0.443, 9.966], [-8.688, 2.36, 9.966], [-11.499, 4.278, 9.966], [0.0, 0.0, 9.966], [-2.811, 1.918, 9.966], [-5.622, 3.836, 9.966], [-8.432, 5.754, 9.966], [-2.555, 5.311, 9.966], [-5.366, 7.229, 9.966], [-8.177, 9.147, 9.966], [-5.11, 10.622, 9.966], [-8.347, -6.196, 8.558], [-5.281, -4.721, 8.558], [-8.092, -2.803, 8.558], [-10.902, -0.885, 8.558], [-5.025, -1.328, 8.558], [-7.836, 0.59, 8.558], [-10.647, 2.508, 8.558], [-1.959, 0.148, 8.558], [-4.77, 2.065, 8.558], [-7.581, 3.983, 8.558], [-10.391, 5.901, 8.558], [-8.603, -9.589, 8.558], [-1.704, 3.541, 8.558], [-4.514, 5.458, 8.558], [-7.325, 7.376, 8.558], [-11.158, -4.278, 8.558], [-4.259, 8.852, 8.558], [-7.07, 10.77, 8.558], [-13.713, 1.033, 8.558], [-10.306, -6.049, 7.148], [-7.24, -4.573, 7.148], [-10.051, -2.656, 7.148], [-12.862, -0.738, 7.148], [-6.984, -1.18, 7.148], [-9.795, 0.738, 7.148], [-12.606, 2.656, 7.148], [-3.918, 0.295, 7.148], [-6.729, 2.213, 7.148], [-9.54, 4.131, 7.148], [-7.495, -7.966, 7.148], [-0.852, 1.77, 7.148], [-3.662, 3.688, 7.148], [-6.473, 5.606, 7.148], [-9.284, 7.524, 7.148], [-3.407, 7.081, 7.148], [-6.218, 8.999, 7.148], [-4.174, -3.098, 7.148], [-5.962, 12.392, 7.148]]}}], "notes_on_the_results": {"notes": ["the sheet is polar, so its ionisation energy and affinity are those of the side that faces the contact; on the free sheet's far side the vacuum level differs from that side's by +0.74 eV, in r²SCAN"]}, "run_times": ["starting structure from the learned potential PET-MAD (177 atoms): 51 s on 16 vCPUs (AMD EPYC).", "r²SCAN+rVV10 relaxation in our DFT code (177 atoms): 873 s on 60 vCPUs (AMD EPYC).", "r²SCAN+rVV10 single point in our DFT code (177 atoms): 271 s on 60 vCPUs (Intel Xeon).", "r²SCAN+rVV10 single points on the whole and its two parts in our DFT code (177 atoms): 274 s on 60 vCPUs (AMD EPYC)."]}